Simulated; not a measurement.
{"title": "SiHCl(g) + H* → SiH₂Cl*, at a surface Si atom on H-covered 4H-SiC(0001)", "sort": "insertion in a surface bond", "process": "epitaxy on 4H-SiC from the vapour, or its doping, pretreatment or contamination", "equation": "SiHCl(g) + H* → SiH₂Cl*", "surface": "H-covered 4H-SiC(0001): the face that ends in Si. Each dangling bond bears H. The site is a surface Si atom. In the equation, * marks a group on the surface.", "molecules": ["chlorosilylene"], "series": [{"series": "insertion in a surface bond, as the reaction changes (crystal: 4H-SiC; face: (0001); cover of the other sites: H; at a surface Si atom)", "what_changes": "the reaction", "here": "SiHCl(g) + H* → SiH₂Cl*"}, {"series": "insertion in a surface bond, as the face changes (reaction: SiHCl(g) + H* → SiH₂Cl*; crystal: 4H-SiC; cover of the other sites: H)", "what_changes": "the face", "here": "(0001), at a surface Si atom"}], "method": {"slab": "The slab has 8 atomic layers, and was built at the bulk's r²SCAN+rVV10 lattice constants. Its lowest two layers are held, as is the underside's ending of H. The top's reconstruction and cover were chosen, and weren't tested against others. For this record DFT relaxed all but the 36 held atoms of the slab's 120 (Si₄₈C₄₈H₂₄), in a periodic cell of 10.65 by 10.65 Å at 120° (0.98 nm²) that is 27.5 Å high.", "dft": "Plane-wave PAW DFT in our DFT code, with a cutoff of 510 eV (around which the plane waves fade out), a 2×2 mesh of k-points shifted from Γ by 0.5 and 0.5 of a step, Gaussian smearing of 0.02 eV and a dipole correction. Each gas is one molecule in a box, at the same cutoff. Structures were converged on r²SCAN+rVV10's own forces, to 0.03 eV/Å unless a doubt says otherwise, by our optimiser, in which a learned potential only chooses the next point. Each energy is then a single point with a search for lower electronic states, magnetic ones included. The values in HSE06-D3(BJ), rev-vdW-DF2, RPBE and ωB97M-V are such single points on r²SCAN+rVV10's structures, and not those methods' own minima or saddles. RPBE has no dispersion term, so can put a state that dispersion binds, as it does a large adsorbed molecule, far too high.", "search": "Paths were searched with the potential PET-MAD (PET-MAD-S 1.6, learned from r²SCAN without spin), with D3(BJ) added. From 1 choice of reacting atoms it relaxed 110 poses with the bonds half made, tried to climb from 16 of them to saddles, and drove the bonds from 10 other starts, and found 21 paths, repeats included. 3 of the lowest paths were then tried in DFT. The record gives one that runs downhill from the gas if there is one, and otherwise the lowest, preferring those without side reactions. Each saddle has a negative curvature in DFT, and was followed down on both sides. A lower path, or another reaction altogether, may exist. Any barrier between the gas and the path's start wasn't searched for in DFT.", "clusters": "A value “on a cluster” is the slab's in ωB97M-V, plus the named method's less ωB97M-V's on C3H11ClSi2, which is cut from each structure around the reacting atoms, with H on its 9 cut bonds. A gas is its own cluster. Those runs are our DFT code's, all-electron and scalar-relativistic, with the functionals in x2c-TZVPPall with added diffuse functions, and with no counterpoise correction. CCSD(T) is on restricted Hartree–Fock orbitals, with a frozen core and frozen natural orbitals, in x2c-TZVPPall, and MP2 adds the step to x2c-QZVPPall with diffuse functions, without extrapolating. Whatever the cluster leaves out, such as most of a molecule's binding by dispersion, stays the hybrid's. As a test of the cut, the change from r²SCAN+rVV10 to ωB97M-V in the barrier differs by 0.02 eV between cluster and slab, or 8% of that value.", "zero_point_terms": "They are harmonic, from the vibrations of 8 atoms at and around the reacting bonds, with all the others held. Each is for r²SCAN+rVV10's own states, and needn't suit a method whose value is between others.", "warnings": "The optimiser's points go through the program's interface for dynamics, which can warn of a trajectory's energy whenever the search jumps to an unrelated structure. A real change of electronic state at a given structure shows against its single point, and is then listed as a doubt."}, "known_errors": ["This sort of step hasn't been checked against measurements. Where 17 of our saddles' energies from the gas were set against experiments, mostly for small molecules on silicon and metals, r²SCAN+rVV10 was off by 0.38 eV on average (70% of their mean size), and too low in 16. On the same structures the error was 0.30 eV (55%) in rev-vdW-DF2, 0.28 eV (51%) in RPBE.", "In 94 random steps of this kind, a second search with two to four times the tries found a path more than 0.1 eV lower, or one with no barrier, in 6, where barriers averaged 1.0 eV. Six slower ones hadn't ended, and neither search can find a mechanism that wasn't among its routes.", "On our structures, mostly of non-metals, VASP's single points repeated 133 of r²SCAN+rVV10's barriers to 0.008 eV on average (1% of their mean size), and 159 reaction energies to 0.012 eV (1%). A finer k-mesh moved such values by under 0.01 eV on average (under 1%), and by 0.17 eV at most.", "Energies are electronic ones, extrapolated to no smearing, with no zero-point, thermal or entropy terms and no spin–orbit coupling. They hold for this slab and coverage, and the slab's size wasn't varied for this case."], "reacting_bonds": {"site_and_mechanism": "the Si atom enters the Si–H bond", "bonds_to_form": ["Si121–Si5", "Si121–H119"], "bonds_to_break": ["Si5–H119"]}, "outcome": "One saddle was found on the path.", "values": [{"quantity": "barrier", "definition": "The energy of the saddle less that of the path's start.", "eV": {"r²SCAN+rVV10": 0.19, "CCSD(T) on a cluster": 0.24, "HSE06-D3(BJ)": 0.14, "rev-vdW-DF2": 0.25, "RPBE": 0.36, "ωB97M-V": 0.24}, "agreement": "The slab's 4 methods with dispersion span 0.11 eV, or 58% of r²SCAN+rVV10's value.", "zero_point_term_to_add_eV": {"r²SCAN+rVV10": 0.02}}, {"quantity": "saddle's energy from the gas", "definition": "The energy of the saddle less that of the reactants apart. It's negative where the saddle lies below the gas's level.", "eV": {"r²SCAN+rVV10": -0.28, "CCSD(T) on a cluster": -0.08, "HSE06-D3(BJ)": -0.49, "rev-vdW-DF2": -0.18, "RPBE": 0.37, "ωB97M-V": -0.11}, "agreement": "The slab's 4 methods with dispersion agree on the sign, and span 0.38 eV, or 136% of r²SCAN+rVV10's value. RPBE, without dispersion, has the opposite sign to r²SCAN+rVV10.", "zero_point_term_to_add_eV": {"r²SCAN+rVV10": 0.04}}, {"quantity": "reverse barrier", "definition": "The energy of the saddle less that of the path's end.", "eV": {"r²SCAN+rVV10": 1.77, "CCSD(T) on a cluster": 1.83, "HSE06-D3(BJ)": 1.72, "rev-vdW-DF2": 1.61, "RPBE": 1.63, "ωB97M-V": 1.7}, "agreement": "The slab's 4 methods with dispersion span 0.16 eV, or 9% of r²SCAN+rVV10's value.", "zero_point_term_to_add_eV": {"r²SCAN+rVV10": -0.05}}, {"quantity": "adsorption energy", "definition": "The energy of the path's start less that of the reactants apart. It's negative where the gas binds, before it reacts. Only places near the reacting sites were searched.", "eV": {"r²SCAN+rVV10": -0.47, "CCSD(T) on a cluster": -0.32, "HSE06-D3(BJ)": -0.63, "rev-vdW-DF2": -0.43, "RPBE": 0.01, "ωB97M-V": -0.36}, "agreement": "The slab's 4 methods with dispersion agree on the sign, and span 0.27 eV, or 57% of r²SCAN+rVV10's value.", "zero_point_term_to_add_eV": {"r²SCAN+rVV10": 0.02}}, {"quantity": "reaction energy", "definition": "The energy of the path's end less that of the reactants apart. It's negative where the step releases energy. The product is the minimum in which this path ends, and may not be the lowest.", "eV": {"r²SCAN+rVV10": -2.05, "CCSD(T) on a cluster": -1.91, "HSE06-D3(BJ)": -2.21, "rev-vdW-DF2": -1.79, "RPBE": -1.26, "ωB97M-V": -1.82}, "agreement": "The slab's 4 methods with dispersion agree on the sign, and span 0.42 eV, or 20% of r²SCAN+rVV10's value. RPBE, without dispersion, has the same sign as r²SCAN+rVV10.", "zero_point_term_to_add_eV": {"r²SCAN+rVV10": 0.09}}], "rate_constants": {"about": "log₁₀ of rates in s⁻¹ over one saddle at one site, by harmonic transition-state theory. Each takes its method's energies, and r²SCAN+rVV10's quantum vibrations of the atoms that the zero-point terms cover, with those under 50 cm⁻¹ raised to that. The spread is that of the methods with dispersion. It isn't the whole error, since tunnelling, other paths, anharmonic motion and the other atoms' entropy are left out. None is given where a barrier is too low for the theory, or from a molecule that the method binds by under 3kT. They haven't been checked against measurements, and aren't rates of growth or etching.", "tables": [{"of": "From the gas over the saddle. It's for a free site and an ideal gas at 1 Torr, and holds while adsorbed molecules mostly desorb again. None is given where they would mostly fill the site.", "rates": [{"celsius": 1100, "log10_per_second": {"r²SCAN+rVV10": 2.4, "CCSD(T) on a cluster": 1.7, "HSE06-D3(BJ)": 3.2, "rev-vdW-DF2": 2.1, "RPBE": 0.0, "ωB97M-V": 1.8}, "spread_in_decades": 1.5}, {"celsius": 1350, "log10_per_second": {"r²SCAN+rVV10": 2.4, "CCSD(T) on a cluster": 1.8, "HSE06-D3(BJ)": 3.1, "rev-vdW-DF2": 2.1, "RPBE": 0.4, "ωB97M-V": 1.9}, "spread_in_decades": 1.3}, {"celsius": 1600, "log10_per_second": {"r²SCAN+rVV10": 2.4, "CCSD(T) on a cluster": 1.9, "HSE06-D3(BJ)": 3.0, "rev-vdW-DF2": 2.1, "RPBE": 0.7, "ωB97M-V": 2.0}, "spread_in_decades": 1.1}]}, {"of": "From the path's start over the saddle. The molecule can desorb instead, so this doesn't rank gases by how readily they react.", "rates": [{"celsius": 1100, "log10_per_second": {"r²SCAN+rVV10": 11.2, "CCSD(T) on a cluster": null, "HSE06-D3(BJ)": 11.4, "rev-vdW-DF2": 11.0, "RPBE": null, "ωB97M-V": null}}, {"celsius": 1350, "log10_per_second": {"r²SCAN+rVV10": 11.3, "CCSD(T) on a cluster": null, "HSE06-D3(BJ)": 11.5, "rev-vdW-DF2": null, "RPBE": null, "ωB97M-V": null}}, {"celsius": 1600, "log10_per_second": {"r²SCAN+rVV10": null, "CCSD(T) on a cluster": null, "HSE06-D3(BJ)": 11.5, "rev-vdW-DF2": null, "RPBE": null, "ωB97M-V": null}}]}, {"of": "Backwards from the path's end over the saddle.", "rates": [{"celsius": 1100, "log10_per_second": {"r²SCAN+rVV10": 6.8, "CCSD(T) on a cluster": 6.6, "HSE06-D3(BJ)": 7.0, "rev-vdW-DF2": 7.4, "RPBE": 7.3, "ωB97M-V": 7.0}, "spread_in_decades": 0.8}, {"celsius": 1350, "log10_per_second": {"r²SCAN+rVV10": 7.8, "CCSD(T) on a cluster": 7.6, "HSE06-D3(BJ)": 7.9, "rev-vdW-DF2": 8.3, "RPBE": 8.2, "ωB97M-V": 8.0}, "spread_in_decades": 0.7}, {"celsius": 1600, "log10_per_second": {"r²SCAN+rVV10": 8.5, "CCSD(T) on a cluster": 8.3, "HSE06-D3(BJ)": 8.6, "rev-vdW-DF2": 8.9, "RPBE": 8.9, "ωB97M-V": 8.7}, "spread_in_decades": 0.6}]}]}, "notes": ["HSE06-D3(BJ)'s values are less sure, since the program warned of the saddle (dispersion reference change)."], "states": {"about": "All of these are r²SCAN+rVV10's, unless a key names another method. An atom's number is its place in the cell, and a bonded neighbour is any atom within about 1.3 times the sum of the covalent radii, which at a saddle can be a mere contact. Energies count from the surface before the step, with any arriving gas far away. An imaginary wavenumber is from DFT's curvature along a direction that the optimiser's model gave, so its size is a lower limit. Stiff vibrations are the harmonic ones above 1300 cm⁻¹, of the atoms around the reacting bonds alone. A slab's gap and edges are those of the whole thin slab at its k-points, surface states and underside included, so they aren't the material's own. Those points omit Γ, so they can overstate even the slab's gap, and serve only to compare states. Where a molecule has no bound empty level, its LUMO is a state of its box. The dipole is the whole cell's, and is positive where its positive end is on top.", "in_order": [{"state": "the surface before the step", "is": "a minimum", "lengths_Å": {"Si5–H119": 1.49}, "stiff_vibrations_per_cm": [2172], "bonded_neighbours_Å": {"Si5": "H119 1.49, C18 1.88, C19 1.88, C15 1.88", "H119": "Si5 1.49"}, "bader_charges_e": {"Si5": 2.86, "H119": -0.69}, "gap_eV": {"r²SCAN+rVV10": 3.15, "HSE06-D3(BJ)": 3.76}, "band_edges_from_the_vacuum_eV": {"r²SCAN+rVV10": {"highest_filled": -6.18, "lowest_empty": -3.02}, "HSE06-D3(BJ)": {"highest_filled": -6.55, "lowest_empty": -2.79}}, "dipole_e_Å": -0.99}, {"state": "the arriving gas", "is": "a molecule of SiHCl", "stiff_vibrations_per_cm": [2000], "bonded_neighbours_Å": {"Si121": "H123 1.53, Cl122 2.08"}, "bader_charges_e": {"Si121": 1.45}, "homo_lumo_gap_eV": {"r²SCAN+rVV10": 2.43, "HSE06-D3(BJ)": 3.25}}, {"state": "the path's start", "is": "a minimum", "energy_eV": -0.47, "lengths_Å": {"Si121–Si5": 3.42, "Si121–H119": 1.88, "Si5–H119": 1.55}, "stiff_vibrations_per_cm": [1875, 2002], "bonded_neighbours_Å": {"Si5": "H119 1.55, C15 1.86, C18 1.87, C19 1.87", "H119": "Si5 1.55, Si121 1.88", "Si121": "H123 1.53, H119 1.88, Cl122 2.11"}, "bader_charges_e": {"Si5": 2.83, "H119": -0.69, "Si121": 1.44, "sum over the atoms from the gas": -0.03}, "gap_eV": {"r²SCAN+rVV10": 2.27, "HSE06-D3(BJ)": 2.94}, "dipole_e_Å": -1.32}, {"state": "the saddle", "is": "a saddle", "energy_eV": -0.28, "lengths_Å": {"Si121–Si5": 2.74, "Si121–H119": 1.72, "Si5–H119": 1.6}, "angles_deg": {"H119–Si5–Si121": 36, "Si5–H119–Si121": 111}, "imaginary_wavenumber_per_cm": 133, "stiff_vibrations_per_cm": [1304, 1664, 2078], "bonded_neighbours_Å": {"Si5": "H119 1.60, C19 1.87, C18 1.87, C15 1.88, Si121 2.74", "H119": "Si5 1.60, Si121 1.72", "Si121": "H123 1.51, H119 1.72, Cl122 2.11, Si5 2.74"}, "bader_charges_e": {"Si5": 2.81, "H119": -0.77, "Si121": 1.51, "sum over the atoms from the gas": 0.08}, "gap_eV": {"r²SCAN+rVV10": 2.49, "HSE06-D3(BJ)": 3.08}, "dipole_e_Å": -1.24}, {"state": "the path's end", "is": "a minimum", "energy_eV": -2.05, "lengths_Å": {"Si121–Si5": 2.42, "Si121–H119": 1.48, "Si5–H119": 3.23}, "stiff_vibrations_per_cm": [2240, 2249], "bonded_neighbours_Å": {"Si5": "C18 1.89, C15 1.89, C19 1.90, Si121 2.42", "H119": "Si121 1.48", "Si121": "H123 1.48, H119 1.48, Cl122 2.06, Si5 2.42"}, "bader_charges_e": {"Si5": 2.2, "H119": -0.68, "Si121": 2.06, "sum over the atoms from the gas": 0.6}, "gap_eV": {"r²SCAN+rVV10": 3.11, "HSE06-D3(BJ)": 3.71}, "dipole_e_Å": -1.1}]}, "structures": {"about": "Positions in Å of the reacting groups and the atoms that hold them, with the vacuum along +z. The slab is periodic in its plane, so two bonded atoms may be printed a cell apart. The minima and saddles are r²SCAN+rVV10's.", "the path's start": "Si5 1.78 3.07 15.20; C15 0.89 1.53 14.63; C18 3.55 3.08 14.63; C19 0.89 4.61 14.63; H119 1.85 3.10 16.74; Si121 1.80 3.44 18.59; Cl122 2.08 1.43 19.18; H123 0.29 3.33 18.39", "the saddle": "Si5 1.76 3.07 15.23; C15 0.89 1.53 14.61; C18 3.55 3.07 14.68; C19 0.88 4.62 14.66; H119 1.23 2.78 16.71; Si121 2.14 3.66 17.88; Cl122 2.60 1.92 18.97; H123 0.71 3.85 18.33", "the path's end": "Si5 1.78 3.07 15.31; C15 0.88 1.54 14.65; C18 3.55 3.07 14.65; C19 0.89 4.61 14.65; H119 0.28 2.73 18.15; Si121 1.62 3.18 17.72; Cl122 2.96 2.06 18.81; H123 1.80 4.58 18.17"}, "run_times": ["relaxations with the learned potential PET-MAD and D3(BJ) (120 atoms): 16 s on 8 vCPUs (Intel Xeon).", "search for the step's paths with the learned potential PET-MAD and D3(BJ) (123 atoms): 1,669 s on 16 vCPUs (Intel Xeon).", "r²SCAN+rVV10 relaxation in our DFT code, with the learned potential PET-MAD choosing the steps, 2 runs (120 to 123 atoms): 47 to 53 s each on 16 vCPUs (AMD EPYC).", "r²SCAN+rVV10 single point in our DFT code, with a search for lower electronic states, 5 runs (120 to 123 atoms): 75 to 123 s each on 16 vCPUs (AMD EPYC).", "r²SCAN+rVV10 relaxation of a molecule in our DFT code, with the learned potential PET-MAD choosing the steps (3 atoms): 22 s on 8 vCPUs (Intel Xeon).", "r²SCAN+rVV10 single point of a molecule in our DFT code, with a search for lower electronic states (3 atoms): 26 s on 8 vCPUs (AMD EPYC).", "r²SCAN+rVV10 search for saddles and their ends in our DFT code, with the learned potential PET-MAD choosing the steps (123 atoms): 1,098 s on 16 vCPUs (Intel Xeon).", "rev-vdW-DF2 single point of a molecule in our DFT code, with a search for lower electronic states (3 atoms): 26 s on 8 vCPUs (AMD EPYC).", "RPBE single point of a molecule in our DFT code, with a search for lower electronic states (3 atoms): 14 s on 8 vCPUs (AMD EPYC).", "HSE06-D3(BJ) single point of a molecule in our DFT code, with a search for lower electronic states (3 atoms): 21 s on 8 vCPUs (AMD EPYC).", "ωB97M-V single point of a molecule in our DFT code, with a search for lower electronic states (3 atoms): 48 s on 8 vCPUs (AMD EPYC).", "rev-vdW-DF2 single point in our DFT code, with a search for lower electronic states (120 atoms): 43 s on 16 vCPUs (AMD EPYC).", "RPBE single point in our DFT code, with a search for lower electronic states (120 atoms): 46 s on 16 vCPUs (AMD EPYC).", "HSE06-D3(BJ) single point in our DFT code, with a search for lower electronic states (120 atoms): 17 s on one H200.", "ωB97M-V single point in our DFT code, with a search for lower electronic states (120 atoms): 32 s on one H200.", "rev-vdW-DF2 single points on 3 structures in our DFT code, with a search for lower electronic states (123 atoms): 120 s on 16 vCPUs (AMD EPYC).", "RPBE single points on 3 structures in our DFT code, with a search for lower electronic states (123 atoms): 103 s on 16 vCPUs (AMD EPYC).", "HSE06-D3(BJ) single points on 3 structures in our DFT code, with a search for lower electronic states (123 atoms): 41 s on one H200.", "ωB97M-V single points on 3 structures in our DFT code, with a search for lower electronic states (123 atoms): 103 s on one H200.", "r²SCAN+rVV10 force constants by finite differences in our DFT code, 4 runs (120 to 123 atoms): 217 to 375 s each on 16 vCPUs (AMD EPYC).", "r²SCAN+rVV10 force constants by finite differences in our DFT code (3 atoms): 46 s on 8 vCPUs (AMD EPYC).", "single points of a molecule or a capped cluster in HSE06-D3(BJ), ωB97M-V, r²SCAN+rVV10, in a triple-zeta basis, in our DFT code, 5 runs (3 to 17 atoms): 5 to 17 s each on 8 vCPUs (AMD EPYC, Intel Xeon).", "CCSD(T) of a molecule or a capped cluster in a triple-zeta basis, with MP2 in a quadruple-zeta one, in our DFT code, 2 runs (3 to 14 atoms): 7 to 40 s each on 8 vCPUs (AMD EPYC).", "CCSD(T) of a molecule or a capped cluster in a triple-zeta basis, with MP2 in a quadruple-zeta one, in our DFT code, 3 runs (17 atoms): 35 s each on 16 vCPUs (AMD EPYC)."]}